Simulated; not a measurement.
{"formula": "KAg3Mg4F12", "space_group": "Im-3", "property": "refractive index and optical absorption", "method": {"name": "r²SCAN by independent particles, moved to HSE06's gap, without excitons, local fields, phonons or spin–orbit coupling", "program": "dft", "known_error": "In our tests on 54 crystals with direct gaps over 1.2 eV, it missed the refractive index measured below the gap by 3% on average, while Abbe numbers were about a quarter too high, and absorption near the edge was often only half the measured."}, "notes": ["The onsets rest on HSE06's gap, which is too narrow in such halides, and leave out excitons, which lower a real edge and so take back part of that error. In our tests on five, that gap lay from 1.5 eV under the measured edge of absorption to 0.3 above it.", "The remaining notes are on the crystal's structure and ground state.", "r²SCAN puts Cu's and Ag's filled d levels too high, so such a compound's gap is typically 1 to 2 eV too narrow, and can close."], "caution": "Some of these results are doubtful; see the notes after them.", "structure": {"cell": {"a": 7.848}, "sites": [["K", "2a", 0, 0, 0], ["Ag", "6b", 0, 0.5, 0.5], ["Mg", "8c", 0.25, 0.25, 0.25], ["F", "24g", 0, 0.2214, 0.2755]], "relaxed_in": "r²SCAN", "starting_structure": "a calculated one from the Alexandria database"}, "values": {"refractive_index_at_long_wavelengths": 1.53, "electronic_permittivity": 2.33, "refractive_index_at_589_nm": 1.54, "abbe_number": 73, "onset_of_direct_absorption_at_1_per_μm_eV": 5.49, "onset_above_band_gap_eV": 0.9, "onset_of_direct_absorption_at_10_per_μm_eV": 7.37, "direct_absorption_at_589_nm_per_μm": 0, "efficiency_of_an_ideal_solar_cell_0.5_μm_thick_by_direct_absorption_percent": 0.0}, "ground_state": {"method": "r²SCAN", "program": "dft", "energy_above_hull_meV_per_atom": 2, "magnetic_order": "none"}, "notes_on_the_results": {"notes": ["Every transition is moved up by 1.53 eV, which makes the least direct gap 4.59 eV, as in HSE06. That is also its band gap.", "The transition across r²SCAN's least direct gap, at Γ, is forbidden or nearly so: its Kane energy 2|p|²/m is under 0.01 eV. The first transition at that point whose mean Kane energy is 1 eV or more lies 2.67 eV higher.", "Direct absorption that is under 1 per μm, but can still matter in a thick piece, begins at the least direct gap of 4.59 eV.", "Up to 12 eV, the mean ε₂, smoothed by 0.1 eV, has peaks of 1.7 at 10.6 eV and 1.6 at 11.6 eV.", "Spin–orbit coupling, which is left out, narrows the band gap by 0.09 eV, and may move the onsets by as much."]}, "run_times": {"this_property": ["HSE06 single point with band energies (20 atoms, 3×3×3 k-mesh, bands at 4 k-points): 19 s on 16 vCPUs (Intel Xeon).", "r²SCAN single point with independent-particle optics (20 atoms, 4×4×4 k-mesh, 150 bands, k·p interpolation between the k-points): 42 s on 4 vCPUs (Intel Xeon).", "r²SCAN single point with independent-particle optics (20 atoms, 4×4×4 k-mesh, 1 k-point for the optics, 31 empty bands): 19 s on 4 vCPUs (Intel Xeon).", "Together these used 9.1 vCPU-minutes."]}}